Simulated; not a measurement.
{"formula": "ZnSc5S8", "space_group": "F-43m", "property": "orbital make-up of the electronic states", "method": {"name": "r²SCAN, with Löwdin's projections of the states", "program": "our DFT code", "known_error": "In our tests on 61 crystals, our DFT code and VASP agreed within 0.05 eV on a centre and 1 point on a share nine times in ten, but another choice of orbitals often changes a share by 10 to 60% of itself, and typically moves a centre by 0.1 eV, or by 0.3 for an early metal's d and 0.7 for a metal's p."}, "notes": ["Our DFT code projects the states on free atoms' orbitals, made orthogonal by Löwdin's method, and our own script averages over energy, so counts and shares are approximate.", "A shell's centre is the mean energy of the middle 80% of its filled states, over all its element's atoms, and its marks are the means around their 10% and 90% points. Its count includes its share of the bonds, so a formally empty shell has one too.", "In our tests against measurement (in arXiv:1505.05245 and arXiv:2007.11150), r²SCAN put the d states of Zn and Cd 1.6 to 3.2 eV too high.", "Energies are from the Fermi level, and states are counted down to −17 eV. A shell may have gaps between its marks, so its centre is a mean and needn't be a level. Weight in a distant band can pull a mark far out, and the centre too.", "Densities of states are of both spins, and are converged to about 5%, except beside narrow peaks and in dips. Those at the Fermi level are averaged over about 0.1 eV, so beside a steep edge they take in its tail.", "The rest of the states lies in shells that aren't named, such as most elements' outer s, or in no orbital, as between the atoms. Most metals' empty p shells aren't projected on, so their neighbours' counts and shares take in part of that weight.", "The d shell of Sc is wide enough to take in part of the neighbours' states, so its weight in the filled states and at the Fermi level can be too high."], "structure": {"cell": {"a": 10.609}, "sites": [["Zn", "4a", 0, 0, 0], ["Sc", "4c", 0.25, 0.25, 0.25], ["Sc", "16e", 0.6282, 0.6282, 0.6282], ["S", "16e", 0.3829, 0.3829, 0.3829], ["S", "16e", 0.871, 0.871, 0.871]], "relaxed_in": "r²SCAN", "starting_structure": "a calculated one from the Alexandria database"}, "values": {"filled_shells": {"Zn 3d": {"electrons_per_atom": 10.0, "centre_eV": -8.26, "lower_mark_eV": -8.4, "upper_mark_eV": -7.7}, "Sc 3d": {"electrons_per_atom": 1.6, "centre_eV": null, "lower_mark_eV": null, "upper_mark_eV": -1.7}, "S 3p": {"electrons_per_atom": 4.9, "centre_eV": -4.38, "lower_mark_eV": -6.0, "upper_mark_eV": -3.1}}, "states_at_the_fermi_level_per_eV_per_atom": 0.3, "mean_states_per_eV_per_atom_in_ranges_from_the_fermi_level": {"−1.5 to 0 eV": 0.048, "−0.3 to 0 eV": 0.2, "0 to 0.3 eV": 0.5, "0 to 1.5 eV": 0.95}, "shares_at_the_fermi_level_percent": {"Sc 3d": 83, "S 3p": 6, "the rest": 11}, "states_at_the_fermi_level_per_eV_per_atom_of_its_element": {"Zn 3d": 0.003, "Sc 3d": 0.68, "S 3p": 0.033}}, "ground_state": {"method": "r²SCAN", "program": "our DFT code", "energy_above_hull_meV_per_atom": 62, "magnetic_order": "none"}, "notes_on_the_results": {"notes": ["Part of Sc 3d lies far down, among the s bands, which pull its lower mark down to −10.9 eV, and can pull its centre too, which comes out at −4.62 eV, so neither is given as a value.", "Within 1.5 eV of the Fermi level the density of states, per eV and atom and averaged over about 0.1 eV, is highest (1.57) at +0.80 eV. It stays above half of that from +0.43 to +1.13 eV. Unaveraged, it is under 0.002, as in a gap or a very light band, from about −2.48 to −0.63 eV.", "The remaining notes are on the crystal's structure and ground state.", "The ground state's Fermi level lies about 0.6 eV above a gap of about 1.8 eV, with 1 electron between them for every 14 atoms."]}, "run_times": {"this_property": ["Our DFT code, r²SCAN single point with density of states (14 atoms, 6×6×6 k-mesh, 11×11×11 k-mesh for the density of states): 15 s on 16 vCPUs (AMD EPYC)."]}}